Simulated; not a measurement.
{"formula": "Cr3Ti3Nb2O16", "space_group": "P1", "property": "refractive index and optical absorption", "method": {"name": "r²SCAN+U by independent particles, moved to HSE06's gap, without excitons, local fields, phonons or spin–orbit coupling", "program": "dft", "known_error": "We have no test on magnets, and in our tests on 54 other crystals with direct gaps over 1.2 eV, it missed the refractive index measured below the gap by 3% on average."}, "notes": ["HSE06 can hold up moments and open a false gap in a compound that is really a metal, as many with one d electron or a mixed valence are.", "The onsets share the error of HSE06's gap. In our tests on 44 magnetic insulators of 3d metals, HSE06 missed the measured gap, mostly an edge of absorption, by 0.7 eV on average, and was usually too wide.", "Coordinates of k are in the reciprocal axes of the conventional cell.", "The remaining notes are on the crystal's structure and ground state.", "In our tests on oxides, the gap in r²SCAN with a U missed measured ones by 0.5 eV on average, and was about as often too wide as too narrow.", "r²SCAN+U can choose the wrong magnetic order, or give one to a crystal that really has none."], "caution": "Some of these results are doubtful; see the notes after them.", "values": {"refractive_index_at_long_wavelengths": 2.28, "electronic_permittivity": 5.22, "refractive_index_at_589_nm": 2.49, "refractive_index_at_589_nm_by_polarisation": {"at 10° from c": 2.29, "at 42° from a": 2.45, "at 11° from b": 2.78}, "birefringence_at_long_wavelengths": 0.25, "birefringence_at_589_nm": 0.496, "abbe_number": null, "onset_of_direct_absorption_at_1_per_μm_eV": 1.95, "onset_above_band_gap_eV": 0.02, "onset_of_direct_absorption_at_10_per_μm_eV": 4.32, "direct_absorption_at_589_nm_per_μm": 8.1, "efficiency_of_an_ideal_solar_cell_0.5_μm_thick_by_direct_absorption_percent": 21.8}, "structure": {"cell": {"a": 5.869, "b": 5.9, "c": 9.233, "alpha": 90.34, "beta": 90.86, "gamma": 119.73}, "sites": [["Cr", "1a", 0, 0, 0], ["Cr", "1a", 0.0145, 0.5016, 0.0127], ["Cr", "1a", 0.1745, 0.8231, 0.4996], ["Ti", "1a", 0.4932, 0.4854, 0.0052], ["Ti", "1a", 0.6684, 0.3129, 0.5102], ["Ti", "1a", 0.6585, 0.8162, 0.5113], ["Nb", "1a", 0.1522, 0.3044, 0.2879], ["Nb", "1a", 0.4874, 0.9868, 0.7896], ["O", "1a", 0.0043, 0.4819, 0.3909], ["O", "1a", 0.1603, 0.3357, 0.899], ["O", "1a", 0.1706, 0.829, 0.8915], ["O", "1a", 0.3117, 0.6188, 0.1272], ["O", "1a", 0.3175, 0.1897, 0.126], ["O", "1a", 0.3626, 0.1372, 0.6278], ["O", "1a", 0.3617, 0.7008, 0.6289], ["O", "1a", 0.4904, 0.4816, 0.3912], ["O", "1a", 0.5113, -0.0091, 0.3965], ["O", "1a", 0.657, 0.8247, 0.8911], ["O", "1a", 0.6616, 0.3174, 0.8926], ["O", "1a", 0.7946, 0.133, 0.6298], ["O", "1a", 0.8375, 0.6549, 0.5994], ["O", "1a", 0.8445, 0.6629, 0.0947], ["O", "1a", 0.8833, 0.1915, 0.1268], ["O", "1a", 0.9999, 0.9882, 0.389]], "relaxed_in": "r²SCAN+U (U = 1 eV on Cr and 1.4 eV on Ti)", "starting_structure": "a calculated one from the Materials Project"}, "ground_state": {"method": "r²SCAN+U", "program": "dft", "energy_above_hull_meV_per_atom": 113, "magnetic_order": "ferromagnetic", "kind_of_order_is_decided_in_this_method": false}, "notes_on_the_results": {"notes": ["Every transition is moved up by 1.39 eV, which makes the least direct gap 1.95 eV, as in HSE06. That is also its band gap, to within 0.02 eV.", "The transition across r²SCAN+U's least direct gap, at the zone-boundary point k = (0, 0.5, 0), is weak: its Kane energy 2|p|²/m is 0.05 eV, as a mean over polarisations. No transition at that point up to 3.0 eV higher has a mean Kane energy of 1 eV.", "Some polarisation reaches 1 per μm at 1.95 eV, and at 2.18 eV all of them do, a spread of 0.23 eV. The first polarisation lies at 15° from b and the last at 26° from c, 87° apart.", "Up to 9 eV, the mean ε₂, smoothed by 0.1 eV, has peaks of 1.8 at 2.2 eV and 7.3 at 6.1 eV.", "Light of 589 nm lies above the direct gap, so the index there is the real part of a complex one, which we haven't tested and which can change fast with the wavelength. The mean index doesn't rise from 656 nm to 486, where it is 2.56 and 2.19, so it has no Abbe number.", "Sunlight (AM1.5G) offers 16.0 mA/cm² above the band gap of 1.94 eV, of which a film 500 nm thick on a mirror, with no reflection at its front, absorbs 14.5. With only the radiative loss of a perfect absorber with that gap, a film's efficiency would be 21.8%. That is as uncertain as the absorption near the edge.", "The shift exceeds the gap that it corrects, so the strength of the absorption near the edge is uncertain. Where that absorption is strong, the index is uncertain too, even at long wavelengths. In a magnet one shift for all transitions is crude, and those within an ion's own shell, which colour many such crystals, are missing.", "The remaining notes are on the crystal's structure and ground state.", "The magnetic order is undecided, since the lowest states are too close to rank with confidence.", "The gap depends on the order: in r²SCAN+U and on the same k-points, another state, with opposed spins and no net moment, has a gap that is 0.05 eV wider."]}, "run_times": {"this_property": ["HSE06 single point with band energies (24 atoms, 32 k-points, bands at 6 k-points, spin-polarised): 99 s on 16 vCPUs (AMD EPYC).", "r²SCAN+U single point with independent-particle optics (24 atoms, 192 k-points, 208 bands, k·p interpolation between the k-points, spin-polarised): 3.8 min on 16 vCPUs (AMD EPYC).", "r²SCAN+U single point with independent-particle optics (24 atoms, 192 k-points, 1 k-point for the optics, 70 empty bands, spin-polarised): 3.9 min on 16 vCPUs (AMD EPYC).", "Together these used 2.5 vCPU-hours."]}}